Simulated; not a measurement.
{"formula": "FrNaHgSe2", "space_group": "Cmme", "property": "refractive index and optical absorption", "method": {"name": "r²SCAN+rVV10 by independent particles, moved to HSE06's gap, without excitons, local fields, phonons or spin–orbit coupling", "program": "dft", "known_error": "In our tests on 54 crystals with direct gaps over 1.2 eV, it missed the refractive index measured below the gap by 3% on average, while Abbe numbers were about a quarter too high, and absorption near the edge was often only half the measured."}, "notes": ["If p, d or f levels of Hg form a band edge, spin–orbit coupling mixes them, which can brighten a weak or forbidden transition, though not one that parity forbids, and can shrink the spread between polarisations.", "The onsets share the error of HSE06's gap. In our tests on 150 semiconductors to which it gave 1 to 4 eV, HSE06 missed the measured gap by 0.3 eV on average, and was up to about 1 eV too narrow in ionic ones.", "The remaining notes are on the crystal's structure and ground state.", "Nearly all the compounds of Fr from which the hull is built are copies of like elements' compounds, so a missing competing phase is likelier than usual.", "The gap in r²SCAN+rVV10 is typically 20 to 30% too narrow, by our tests."], "values": {"refractive_index_at_long_wavelengths": 2.19, "electronic_permittivity": 4.78, "refractive_index_at_589_nm": 2.32, "refractive_index_at_589_nm_by_polarisation": {"along a": 2.15, "along b": 2.43, "along c": 2.38}, "birefringence_at_long_wavelengths": 0.231, "birefringence_at_589_nm": 0.282, "abbe_number": 11, "onset_of_direct_absorption_at_1_per_μm_eV": 3.13, "onset_above_band_gap_eV": 0.35, "onset_of_direct_absorption_at_10_per_μm_eV": 3.57, "direct_absorption_at_589_nm_per_μm": 0, "efficiency_of_an_ideal_solar_cell_0.5_μm_thick_by_direct_absorption_percent": 3.2}, "structure": {"cell": {"a": 6.697, "b": 15.258, "c": 6.506}, "sites": [["Fr", "4g", 0, 0.25, 0.2624], ["Na", "4a", 0.25, 0, 0], ["Hg", "4d", 0, 0, 0.5], ["Se", "8m", 0, 0.116, 0.7601]], "relaxed_in": "r²SCAN+rVV10", "starting_structure": "a guess, made by putting other elements into another crystal's structure, with its cell estimated from like compounds, by learned potentials and a fit to DFT's volumes"}, "ground_state": {"method": "r²SCAN+rVV10", "program": "dft", "energy_above_hull_meV_per_atom": 0, "magnetic_order": "none"}, "notes_on_the_results": {"notes": ["Every transition is moved up by 0.54 eV, which makes the least direct gap 2.90 eV, as in HSE06. The band gap in HSE06 is 2.77 eV, and without phonons nothing is absorbed between the two.", "The transition across r²SCAN+rVV10's least direct gap, at Γ, is forbidden or nearly so: its Kane energy 2|p|²/m is under 0.01 eV. The first transition at that point whose mean Kane energy is 1 eV or more lies 0.11 eV higher.", "Some polarisation reaches 1 per μm at 3.02 eV, and at 3.40 eV all of them do, a spread of 0.38 eV. By axis, it is first reached at 3.02 eV along a, 3.25 eV along b and 3.40 eV along c.", "Up to 10 eV, the mean ε₂, smoothed by 0.1 eV, has peaks of 9.3 at 5.3 eV, 5.6 at 6.3 eV and 4.0 at 7.6 eV.", "Sunlight (AM1.5G) offers 3.3 mA/cm² above the band gap of 2.77 eV, of which a film 500 nm thick on a mirror, with no reflection at its front, absorbs 1.4 by direct transitions. With only the radiative loss of a perfect absorber with that gap, a film's efficiency would be 3.2%.", "Spin–orbit coupling, which is left out, narrows the band gap by 0.06 eV, but hardly changes the least direct one."]}, "run_times": {"this_property": ["HSE06 single point with band energies (10 atoms, 36 k-points, bands at 6 k-points): 43 s on 32 vCPUs (Intel Xeon).", "r²SCAN+rVV10 single point with independent-particle optics, 2 runs (10 atoms, 75 k-points): 46 s (1 k-point for the optics, 21 empty bands) and 9.4 min (58 empty bands, k·p interpolation between the k-points) on 4 vCPUs (Intel Xeon).", "Together these used 64 vCPU-minutes."]}}